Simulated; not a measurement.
{"formula": "Ca2Pd3Ge", "space_group": "R-3m", "property": "Seebeck coefficient against doping and temperature", "of": {"carriers": "electrons"}, "method": {"name": "Boltzmann equation at a constant relaxation time, on r²SCAN's bands with spin–orbit coupling", "program": "The DFT code and BoltzTraP2 26.3.1", "known_error": "In our tests on six undoped semimetals at 300 K, it had the wrong sign in four, and missed the measured coefficients by 9 to 177 μV/K. In later tests with the DFT code on ScAs and WSi₂, whose bands overlap by over 1 eV, it had the right signs, and missed their small coefficients by up to 7 μV/K. Our only test on a doped crystal whose bands overlap by over 0.1 eV in r²SCAN was Cu₃SbSe₄, which is really a semiconductor, and there it missed measured coefficients by up to 340 μV/K."}, "notes": ["Each mass is that of one parabolic band with as many electrons and the same conductivity or Seebeck coefficient. Those are of the electrons alone, and count the undoped crystal's own among them.", "The values without an axis are for grains of all orientations side by side.", "While one sign of carrier conducts, the coefficient depends on how the relaxation time changes with energy, and not on its length. The second set of values has scattering in proportion to the density of states, which in doped crystals missed measurements by more, nearly always falling short, and sometimes had the wrong sign. Among undoped semimetals it had the measured sign in CoSi, NbP, NbAs, TaAs and ScAs, but on r²SCAN's bands not in Fe₂VAl.", "Doping only moves the Fermi level in the static crystal's bands, which is crude at 10²¹ per cm³. Phonon drag and polarons are left out, and whether the crystal can be so doped or so heated isn't calculated."], "caution": "Some of these results are doubtful; see the notes after them.", "values": {"net_doping_per_cm3": [1e+18, 1e+19, 1e+20, 1e+21], "seebeck_coefficient_microvolt_per_K": {"300 K": [-8, -8, -8, -8], "600 K": [-13, -13, -14, -15], "900 K": [-17, -17, -18, -19]}, "seebeck_coefficient_with_scattering_by_density_of_states_microvolt_per_K": {"300 K": [0, 0, 0, 5], "600 K": [4, 4, 4, 12], "900 K": [6, 7, 7, 14]}, "seebeck_coefficient_by_axis_microvolt_per_K": {"a": {"300 K": [-2, -2, -2, -4], "600 K": [-4, -4, -4, -8], "900 K": [-6, -6, -7, -11]}, "c": {"300 K": [-13, -13, -13, -11], "600 K": [-22, -22, -22, -20], "900 K": [-27, -27, -27, -25]}}, "conductivity_over_relaxation_time_1e18_per_ohm_m_s": {"300 K": [350, 350, 350, 380], "600 K": [350, 350, 360, 380], "900 K": [360, 360, 360, 380]}, "conductivity_over_relaxation_time_by_axis_1e18_per_ohm_m_s": {"a": {"300 K": [250, 250, 250, 250], "600 K": [250, 250, 250, 260], "900 K": [250, 250, 250, 260]}, "c": {"300 K": [560, 560, 570, 630], "600 K": [560, 560, 570, 620], "900 K": [560, 560, 570, 610]}}, "undoped_seebeck_coefficient_microvolt_per_K": {"300 K": -8, "600 K": -13, "900 K": -17}, "undoped_seebeck_coefficient_with_scattering_by_density_of_states_microvolt_per_K": {"300 K": 0, "600 K": 4, "900 K": 6}, "undoped_seebeck_coefficient_by_axis_microvolt_per_K": {"a": {"300 K": -2, "600 K": -4, "900 K": -6}, "c": {"300 K": -13, "600 K": -22, "900 K": -27}}, "undoped_conductivity_over_relaxation_time_1e18_per_ohm_m_s": {"300 K": 350, "600 K": 350, "900 K": 360}, "undoped_conductivity_over_relaxation_time_by_axis_1e18_per_ohm_m_s": {"a": {"300 K": 250, "600 K": 250, "900 K": 250}, "c": {"300 K": 560, "600 K": 560, "900 K": 560}}, "undoped_carriers_of_each_sign_per_cm3": {"300 K": 1.7e+21, "600 K": 1.8e+21, "900 K": 2e+21}, "fermi_level_above_the_conduction_band_bottom_eV": {"300 K": [0.6, 0.6, 0.61, 0.67], "600 K": [0.6, 0.6, 0.6, 0.66], "900 K": [0.59, 0.59, 0.6, 0.65]}, "conductivity_mass_in_electron_masses": {"300 K": [0.22, 0.22, 0.22, 0.25], "600 K": [0.23, 0.23, 0.23, 0.26], "900 K": [0.25, 0.25, 0.25, 0.28]}, "seebeck_mass_in_electron_masses": {"300 K": [1.0, 1.0, 1.0, 1.1], "600 K": [0.99, 0.99, 1.0, 1.1], "900 K": [0.98, 0.98, 0.99, 1.1]}, "highest_power_factor_over_relaxation_time_1e10_W_per_m_K2_s": {"300 K": 2.4, "600 K": 8.1, "900 K": 13}, "doping_at_that_power_factor_per_cm3": {"300 K": 1e+21, "600 K": 1e+21, "900 K": 1e+21}, "seebeck_coefficient_at_that_power_factor_microvolt_per_K": {"300 K": -8, "600 K": -15, "900 K": -19}, "overlap_of_these_bands_eV": 1.32}, "structure": {"cell": {"a": 5.614, "c": 12.318}, "sites": [["Ca", "6c", 0, 0, 0.3716], ["Pd", "9d", 0.5, 0, 0.5], ["Ge", "3a", 0, 0, 0]], "relaxed_in": "r²SCAN", "starting_structure": "a calculated one from the Materials Project"}, "ground_state": {"method": "r²SCAN", "program": "dft", "energy_above_hull_meV_per_atom": 0, "magnetic_order": "none"}, "notes_on_the_results": {"notes": ["The undoped crystal's own electrons and holes change the coefficient by 10 μV/K or more up to 10²¹ per cm³ at 300 K, up to 10²¹ at 600 K and up to 10²¹ at 900 K, and the second set's often at heavier doping and lower temperature too. Those values hang on the overlap, and on giving electrons and holes the same relaxation time.", "The bands have an overlap of 1.32 eV, against an overlap of 1.35 eV without spin–orbit coupling. A narrow gap or an overlap can change much with the method, and these results with it.", "Within 0.3 eV of their bottom, the conduction bands have minima at a point near k = (0.1, 0.45, 1) (6 valleys). Here k is in the reciprocal axes of the conventional cell. Valleys with a barrier of under 15 meV between them count as one.", "BoltzTraP2 interpolated the bands from 813 k-points that symmetry leaves distinct, and misses further points in and around the overlap by about 9 meV.", "If the real crystal has a gap, even HSE06 may leave it too narrow or closed, since the structure was relaxed without one, which can move the bonds that set it.", "The undoped values hang on the overlap, and the coefficient above all on the assumption that electrons and holes have the same relaxation time. At 600 and 900 K the two sets disagree even in its sign, so the bands alone don't settle it.", "The highest power factor is sought among the dopings of 10¹⁷ to 10²¹ per cm³ that give the coefficient the carriers' own sign, and leave the Fermi level within 0.5 eV of the overlap. At 300, 600 and 900 K it is still rising at one of those limits. At 300, 600 and 900 K its coefficient is under 100 μV/K in size, so the carriers' own conduction of heat would leave a poor thermoelectric."]}, "run_times": {"this_property": ["r²SCAN+SOC single point with band energies, 4 runs (6 atoms, 8×8×8 k-mesh): from 16 s (bands at 44 k-points) to 46 s (bands at 260 k-points) on 16 vCPUs, summing to 2.0 min.", "BoltzTraP2, band interpolation and Boltzmann transport (6 atoms, 8 bands, 813 irreducible k-points): 38 s on 4 vCPUs (Intel Xeon).", "BoltzTraP2, band interpolation and search for valleys (6 atoms, 8 bands, 813 irreducible k-points): 33 s on 4 vCPUs (Intel Xeon).", "Together these used 37 vCPU-minutes."]}}